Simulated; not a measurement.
{"formula": "Cs5AgBi2", "space_group": "R-3m", "property": "orbital make-up of the electronic states", "method": {"name": "r²SCAN+rVV10, with Löwdin's projections of the states", "program": "our DFT code", "known_error": "In our tests on 61 crystals, our DFT code and VASP agreed within 0.05 eV on a centre and 1 point on a share nine times in ten, but another choice of orbitals often changes a share by 10 to 60% of itself, and typically moves a centre by 0.1 eV, or by 0.3 for an early metal's d and 0.7 for a metal's p."}, "notes": ["Our DFT code projects the states on free atoms' orbitals, made orthogonal by Löwdin's method, and our own script averages over energy, so counts and shares are approximate.", "A shell's centre is the mean energy of the middle 80% of its filled states, over all its element's atoms, and its marks are the means around their 10% and 90% points. Its count includes its share of the bonds, so a formally empty shell has one too.", "Energies are from the valence-band top, and states are counted down to −12 eV, or −17 for Cs 5p, Bi 6s and Bi 6p. A shell may have gaps between its marks, so its centre is a mean and needn't be a level. Weight in a distant band can pull a mark far out, and the centre too.", "The shares of the highest filled and the lowest empty state are means over any states that are degenerate with them. Those within 0.3 eV can differ, since a flatter band nearby can outweigh that state.", "The empty d shell of Cs isn't projected on, so the other atoms' shares take in part of that weight.", "These states are calculated without spin–orbit coupling, which would split Bi 6p and Cs 5p.", "The remaining notes are on the crystal's structure and ground state.", "With spin–orbit coupling a gap in r²SCAN+rVV10 is usually too narrow, so it needn't be nearer the real one than the gap without."], "caution": "Some of these results are doubtful; see the notes after them.", "values": {"filled_shells": {"Cs 5p": {"electrons_per_atom": 6.0, "centre_eV": -10.07, "lower_mark_eV": -10.7, "upper_mark_eV": -9.5}, "Ag 4d": {"electrons_per_atom": 9.9, "centre_eV": -4.1, "lower_mark_eV": -4.3, "upper_mark_eV": -4.0}, "Bi 6s": {"electrons_per_atom": 1.8, "centre_eV": -9.46, "lower_mark_eV": -10.4, "upper_mark_eV": -8.6}, "Bi 6p": {"electrons_per_atom": 4.6, "centre_eV": -0.7, "lower_mark_eV": -2.3, "upper_mark_eV": -0.2}}, "shares_within_0.3_eV_of_the_valence_band_top_percent": {"Bi 6p": 83, "Ag 4d": 3, "the rest": 14}, "shares_within_0.3_eV_of_the_conduction_band_bottom_percent": {"Bi 6s": 18, "Bi 6p": 11, "Ag 4d": 2, "the rest": 69}, "shares_of_the_highest_filled_state_percent": {"Bi 6p": 89, "Ag 4d": 3, "the rest": 8}, "shares_of_the_lowest_empty_state_percent": {"Bi 6s": 19, "Bi 6p": 4, "Ag 4d": 3, "the rest": 74}}, "structure": {"cell": {"a": 6.504, "c": 30.578}, "sites": [["Cs", "3a", 0, 0, 0], ["Cs", "6c", 0, 0, 0.1385], ["Cs", "6c", 0, 0, 0.2836], ["Ag", "3b", 0, 0, 0.5], ["Bi", "6c", 0, 0, 0.4104]], "relaxed_in": "r²SCAN+rVV10", "starting_structure": "a calculated one from the Alexandria database"}, "ground_state": {"method": "r²SCAN+rVV10", "program": "our DFT code", "energy_above_hull_meV_per_atom": 0, "magnetic_order": "none"}, "notes_on_the_results": {"notes": ["The highest energy at which Cs 5p holds most of the states is −9.33 eV, with no empty range between that and the next filled states.", "The rest of the states lies in shells that aren't named, such as most elements' outer s, or in no orbital, as between the atoms. At the conduction-band bottom it is so large that the named shells are a poor description. Most metals' empty p shells aren't projected on, so their neighbours' counts and shares take in part of that weight.", "The remaining notes are on the crystal's structure and ground state.", "At its size, the gap in r²SCAN+rVV10 is typically 20 to 40% too narrow, by our tests, and can be under half the real one."]}, "run_times": {"this_property": ["Our DFT code, r²SCAN+rVV10 single point with density of states (8 atoms, 6×6×6 k-mesh, 10×10×10 k-mesh for the density of states): 17 s on 16 vCPUs (AMD EPYC)."]}}